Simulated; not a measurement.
{"title": "The residual resistivity of ZrSi2 (C49) with a long-range order of 0.76", "composition, at.%": {"Zr": 33.3, "Si": 66.7}, "the perfect crystal": "ZrSi2 (C49), Cmcm (63)", "series": ["The residual resistivity of ZrSi2 (C49) as it loses its order", "The residual resistivity of silicides with a long-range order of about 0.75"], "method": "The Kubo–Greenwood formula, summed by our own script on the levels and velocities of plane-wave PAW DFT in VASP 6.6.1, in r²SCAN, PBEsol and LDA, all on structures that PBEsol relaxed at 400 eV on 2×2×2 k-points. Each method has one self-consistent run on each cell, on 8 other inequivalent k-points, at 400 eV, with a Gaussian smearing of 0.1 eV and the PBE PAW datasets Si and Zr_sv. The runs have no spin, and no moments were tried. A periodic cell conducts perfectly by itself, so each one's conductivity, as a mean over directions, was summed with an added scattering rate η of 0.1 to 0.5 eV (a Lorentzian's half width), and fitted to 1/(ρ + aη) + cη. The result is the cells' mean ρ, and the extrapolation is our own. The atoms are at rest, so it leaves out phonons, as well as grain boundaries, surfaces, spin–orbit coupling and localisation beyond the cell.", "structures found by": "Three supercells of different shapes each had 68 Zr and 136 Si sites. In each, 11 random atoms of each element swapped places. The long-range order is 1 less the shares of each element's sites that hold the other, so that 0 is random. Each cell was shaken and relaxed on the learned potential PET-MAD, and PBEsol then relaxed its atoms and its cell. The disorder is frozen in, and wasn't annealed. We didn't calculate whether the crystal would hold so much, or would hold it in this form, so a real film may instead have other defects, clusters or a second phase.", "our tests": "We compared about 680 of our results with about 3 defects for each 100 sites, in PBEsol, with the dilute limit by another method and program, which they needn't match exactly. In hosts with ample carriers, about 530 defects with no spin gave a median of 0.99 times that limit, with four fifths between 0.78 and 1.22 times, and all between 0.3 and 2.5. Another 70 weak scatterers, whose limit is under 5 µΩ·cm, gave 0.8 to 2.3 times, and 34 that were run with spin 0.2 to 1.9. In semimetals and other hosts with few carriers, 46 gave 0.1 to 3.3 times. That leaves out the cases that we call unresolved and ten whose guests lay in another place, and no larger amount was compared. The functionals share these errors, so their spread is no bound on them.", "lab check": "This method narrowly passed its lab check on crystals. r²SCAN (or PBEsol, for three with moments) was off by a factor of 1.32 on average, where our limit for passing is 1.35, against the measured residual resistivities of 21 crystals with 2 to 26% of vacancies or solutes. It gave 0.6 to 1.3 times the measured value, but 3.5 times for one nitride whose perfect crystal is unstable. It put in the right order all ten pairs that differ only in amount, and whose measured values differ by over 20%. None had interstitials or exchanged atoms, and none was of NiAl, TiN, Ru, Mo, Rh or Ir.", "doubts": ["Some of these results are doubtful; see the notes after them."], "results": {"r²SCAN": {"the residual resistivity, in µΩ·cm": 202, "the same from each cell alone, µΩ·cm": [214, 199, 193], "the same from η of 0.2 to 0.6 eV, µΩ·cm": 198, "the same for the perfect crystal, which should give zero, µΩ·cm": 5.4, "states at the Fermi level, per eV and atom": 0.29, "the perfect crystal's states there": 0.2, "energy over the perfect crystal, eV per atom": 0.232}, "PBEsol": {"the residual resistivity, in µΩ·cm": 195, "the same from each cell alone, µΩ·cm": [206, 191, 188], "the same from η of 0.2 to 0.6 eV, µΩ·cm": 192, "the same for the perfect crystal, which should give zero, µΩ·cm": 6.1, "states at the Fermi level, per eV and atom": 0.31, "the perfect crystal's states there": 0.23, "energy over the perfect crystal, eV per atom": 0.225}, "LDA": {"the residual resistivity, in µΩ·cm": 196, "the same from each cell alone, µΩ·cm": [207, 192, 189], "the same from η of 0.2 to 0.6 eV, µΩ·cm": 192, "the same for the perfect crystal, which should give zero, µΩ·cm": 6.2, "states at the Fermi level, per eV and atom": 0.32, "the perfect crystal's states there": 0.23, "energy over the perfect crystal, eV per atom": 0.23}}, "the methods' range, as % of their mean": 4, "each element's rough share of the states at the Fermi level within the atoms' spheres, in r²SCAN, %": {"Zr": 70, "Si": 30}, "the relaxed cells, in PBEsol": {"density, g/cm³": 4.86, "the perfect crystal's density, g/cm³": 5.0, "swelling over the perfect crystal with as many sites, % by volume (unsure by 0.5 points or more)": 3.0, "the largest principal strain of any cell against the perfect crystal, at equal volumes, % (unsure by up to 2 points)": 1.8, "rms move of the atoms from their sites, Å": 0.47, "shortest and typical distance from an atom of the first element to the nearest of the second, Å": {"Zr–Zr": [2.71, 3.25], "Zr–Si": [2.51, 2.68], "Si–Si": [2.29, 2.43]}}, "the first cell": {"vectors, Å": [[0.014, -14.864, 0.01], [3.668, 0.006, -14.831], [14.712, -0.015, 3.718]], "atoms, Å": [["Si", 5.47, -14.23, -11.98], ["Si", 5.45, -0.84, -13.95], ["Si", 5.47, -11.19, -13.86], ["Si", 5.44, -3.74, -12.0], ["Si", 3.94, -0.79, -4.2], ["Si", 3.38, -4.79, -5.18], ["Si", 3.75, -7.08, -4.78], ["Si", 3.69, -6.36, -0.9], ["Si", 3.86, -8.02, -2.65], ["Si", 3.97, -3.99, -2.49], ["Si", 3.78, -11.36, -0.85], ["Si", 7.8, -1.99, -12.58], ["Si", 7.32, -7.02, -12.02], ["Si", 3.35, -8.24, 0.7], ["Si", 3.69, -3.87, 0.82], ["Si", 7.26, -11.17, -12.08], ["Si", 5.63, -14.12, -8.5], ["Si", 6.18, -1.41, -10.85], ["Si", 5.24, -11.12, -10.04], ["Si", 5.43, -3.83, -8.36], ["Si", 5.44, -12.27, -4.69], ["Si", 5.87, -0.43, -6.38], ["Si", 5.11, -11.3, -6.81], ["Si", 5.76, -4.03, -4.33], ["Si", 5.69, -0.41, -2.63], ["Si", 5.54, -11.17, -2.57], ["Si", 5.65, -3.79, -0.79], ["Si", 9.23, -14.04, -12.12], ["Si", 5.51, -0.67, 0.88], ["Si", 5.49, -11.26, 1.0], ["Si", 9.24, -3.89, -11.99], ["Si", 7.37, -6.98, -8.36], ["Si", 7.19, -3.66, -10.11], ["Si", 7.3, -11.11, -8.18], ["Si", 7.37, -6.84, -4.56], ["Si", 7.34, -8.37, -6.37], ["Si", 7.33, -3.79, -6.42], ["Si", 7.71, -10.8, -4.64], ["Si", 7.42, -6.92, -0.93], ["Si", 7.59, -8.56, -2.94], ["Si", 7.46, -3.78, -2.67], ["Si", 7.46, -11.16, -0.96], ["Si", 7.72, -12.95, 1.52], ["Si", 11.4, -6.53, -12.23], ["Si", 7.42, -8.29, 0.96], ["Si", 7.35, -3.78, 0.98], ["Si", 11.0, -11.05, -11.93], ["Si", 8.41, -5.64, -10.49], ["Si", 9.19, -14.14, -8.34], ["Si", 9.02, -0.74, -10.23], ["Si", 9.26, -11.16, -10.16], ["Si", 9.18, -3.7, -8.16], ["Si", 9.83, -9.24, -5.29], ["Si", 9.25, -14.17, -4.67], ["Si", 9.17, -0.87, -6.46], ["Si", 9.29, -11.28, -6.55], ["Si", 9.21, -3.77, -4.58], ["Si", 8.9, -14.05, -0.79], ["Si", 9.2, -0.73, -2.69], ["Si", 9.28, -11.13, -2.76], ["Si", 9.26, -3.63, -1.04], ["Si", 8.96, -5.55, 0.35], ["Si", 12.88, -14.23, -11.98], ["Si", 9.26, -0.88, 1.06], ["Si", 9.27, -11.1, 0.99], ["Si", 12.75, -3.74, -11.89], ["Si", 10.11, -6.01, -8.87], ["Si", 10.6, -7.89, -10.34], ["Si", 11.04, -3.68, -10.04], ["Si", 11.05, -11.29, -8.37], ["Si", 10.99, -6.73, -4.63], ["Si", 11.33, -7.88, -6.84], ["Si", 11.03, -3.72, -6.38], ["Si", 11.12, -11.31, -4.66], ["Si", 11.01, -6.78, -0.91], ["Si", 10.98, -8.31, -2.82], ["Si", 11.08, -3.78, -2.79], ["Si", 11.06, -11.23, -0.86], ["Si", 11.29, -2.0, 2.15], ["Si", 10.89, -8.11, 1.01], ["Si", 11.03, -3.94, 0.73], ["Si", 14.65, -11.14, -12.01], ["Si", 12.17, -9.15, -9.03], ["Si", 12.9, -14.41, -8.45], ["Si", 12.85, -11.24, -10.21], ["Si", 12.91, -3.68, -8.2], ["Si", 13.0, -13.99, -4.54], ["Si", 12.85, -0.77, -6.38], ["Si", 12.86, -11.3, -6.52], ["Si", 12.95, -3.72, -4.53], ["Si", 12.84, -14.13, -0.87], ["Si", 12.83, -0.68, -2.79], ["Si", 12.86, -11.18, -2.72], ["Si", 12.92, -3.79, -1.03], ["Si", 12.83, -13.96, 2.79], ["Si", 13.09, -0.8, 1.11], ["Si", 12.78, -11.18, 1.02], ["Si", 12.86, -3.87, 2.74], ["Si", 14.64, -6.85, -8.12], ["Si", 14.61, -7.88, -10.25], ["Si", 14.61, -3.86, -10.06], ["Si", 14.71, -11.2, -8.36], ["Si", 14.59, -6.96, -4.65], ["Si", 13.85, -9.06, -7.33], ["Si", 14.83, -3.76, -6.27], ["Si", 14.66, -11.12, -4.84], ["Si", 15.09, -12.36, -2.67], ["Si", 14.65, -7.04, -0.92], ["Si", 14.79, -3.84, -2.75], ["Si", 14.73, -10.97, -0.61], ["Si", 14.48, -1.78, 3.41], ["Si", 14.63, -6.48, 2.85], ["Si", 14.7, -8.22, 1.3], ["Si", 14.54, -3.73, 0.86], ["Si", 14.64, -11.16, 2.8], ["Si", 16.53, -14.2, -8.38], ["Si", 16.15, -0.85, -10.33], ["Si", 16.54, -11.11, -10.23], ["Si", 16.5, -3.79, -8.29], ["Si", 16.59, -14.22, -4.5], ["Si", 16.63, -0.77, -6.43], ["Si", 16.56, -11.18, -6.79], ["Si", 1.69, -14.12, -4.88], ["Si", 2.11, -1.21, -6.48], ["Si", 3.0, -9.05, -6.56], ["Si", 2.39, -9.33, -1.33], ["Si", 1.82, -14.1, -0.92], ["Si", 1.73, -0.62, -2.8], ["Si", 1.91, -11.28, -2.56], ["Si", 1.77, -3.65, -0.98], ["Si", 3.69, -6.83, -12.22], ["Si", 3.6, -3.83, -13.85], ["Si", 3.68, -11.14, -12.14], ["Si", 3.56, -6.72, -8.29], ["Si", 3.68, -8.09, -10.25], ["Si", 3.62, -3.72, -10.3], ["Zr", 5.53, -5.81, -13.89], ["Zr", 5.47, -9.01, -12.03], ["Zr", 3.87, -13.78, -6.44], ["Zr", 4.65, -2.61, -6.07], ["Zr", 2.69, -11.47, -5.06], ["Zr", 3.69, -13.36, -2.78], ["Zr", 3.71, -1.6, -0.94], ["Zr", 7.18, -13.33, -13.8], ["Zr", 5.53, -5.93, -10.21], ["Zr", 5.21, -8.96, -8.14], ["Zr", 5.54, -5.95, -6.47], ["Zr", 5.47, -9.17, -4.6], ["Zr", 5.68, -6.01, -2.63], ["Zr", 5.54, -9.06, -0.86], ["Zr", 6.02, -13.41, -0.56], ["Zr", 5.56, -5.97, 0.99], ["Zr", 9.13, -9.08, -12.33], ["Zr", 7.4, -13.19, -10.21], ["Zr", 7.33, -1.63, -8.29], ["Zr", 7.34, -9.2, -10.08], ["Zr", 7.41, -13.22, -6.49], ["Zr", 7.42, -1.65, -4.52], ["Zr", 7.49, -13.22, -3.01], ["Zr", 7.38, -1.63, -0.86], ["Zr", 10.79, -1.67, -12.06], ["Zr", 9.35, -9.05, -8.1], ["Zr", 9.13, -5.92, -6.41], ["Zr", 9.22, -5.95, -2.7], ["Zr", 9.23, -9.11, -0.92], ["Zr", 12.78, -9.01, -11.91], ["Zr", 11.03, -13.34, -10.23], ["Zr", 10.96, -1.57, -8.28], ["Zr", 11.08, -13.42, -6.52], ["Zr", 11.0, -1.59, -4.56], ["Zr", 10.97, -13.33, -2.73], ["Zr", 11.06, -1.62, -0.85], ["Zr", 10.95, -13.3, 0.94], ["Zr", 10.55, -5.94, 2.53], ["Zr", 12.65, -5.94, -9.86], ["Zr", 13.3, -1.5, -10.49], ["Zr", 12.85, -5.78, -6.35], ["Zr", 12.74, -9.09, -4.79], ["Zr", 12.87, -6.0, -2.78], ["Zr", 12.77, -9.02, -0.69], ["Zr", 12.96, -5.94, 0.82], ["Zr", 12.62, -8.94, 2.77], ["Zr", 14.68, -13.28, -10.19], ["Zr", 14.8, -1.6, -8.08], ["Zr", 14.75, -13.37, -6.51], ["Zr", 14.72, -1.55, -4.57], ["Zr", 14.57, -1.48, -1.0], ["Zr", 14.96, -9.28, -2.77], ["Zr", 14.7, -13.27, 0.95], ["Zr", 16.49, -5.89, -10.12], ["Zr", 16.5, -8.96, -8.44], ["Zr", 16.57, -5.9, -6.53], ["Zr", 16.28, -8.86, -5.28], ["Zr", 2.59, -3.94, -7.75], ["Zr", 1.66, -6.4, -6.45], ["Zr", 1.88, -8.87, -4.07], ["Zr", 2.18, -2.91, -3.89], ["Zr", 1.87, -5.89, -2.82], ["Zr", 3.64, -13.3, -13.9], ["Zr", 3.59, -1.59, -12.14], ["Zr", 4.11, -8.8, -14.38], ["Zr", 3.65, -13.34, -10.27], ["Zr", 4.0, -1.41, -8.68], ["Zr", 2.59, -11.47, -8.02]]}, "notes_on_the_results": {"doubts": ["In the relaxation up to 15% of a cell's atoms on sites moved by over 0.6 Å, so the lattice has partly rebuilt itself, and the name says only how it began."]}, "run_times": ["relaxations with the learned potential PET-MAD, and not DFT, 4 runs (204 atoms): 17 to 100 s each on 4 vCPUs (AMD EPYC, Intel Xeon).", "PBEsol relaxation, in VASP, 9 runs (204 atoms): 1,317 to 7,358 s each on 32 vCPUs (AMD EPYC, Intel Xeon).", "r²SCAN single point with optical matrix elements, in VASP, 6 runs (204 atoms): 1,566 to 4,056 s each on 32 vCPUs (AMD EPYC).", "PBEsol single point with optical matrix elements, in VASP, 6 runs (204 atoms): 1,010 to 3,081 s each on 32 vCPUs (AMD EPYC).", "LDA single point with optical matrix elements, in VASP, 6 runs (204 atoms): 1,492 to 1,907 s each on 32 vCPUs (AMD EPYC, Intel Xeon)."]}